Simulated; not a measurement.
{"material": "amorphous Ge₃₅Sb₂₅S₄₀", "nominal_atomic_percent": {"Ge": 35.0, "S": 40.0, "Sb": 25.0}, "how_its_cells_were_made": "A learned potential (a NEP) cooled 6 melts of about 100 atoms (starting temperature 1200 K) at 0.7 K/ps, under 0.3 GPa, and another, PET-MAD, annealed them. VASP, in r²SCAN+rVV10 without spin, then relaxed each glass's atoms and volume at 0 K. The melts were cooled under a load, which was chosen to bring six trial glasses near their measured densities. So fast a quench leaves more disorder than a real glass has, and the composition may really crystallise or unmix.", "cell": "Number 6 of 6. One cell's values scatter about the glass's.", "atoms_in_the_cell": {"Ge": 36, "S": 41, "Sb": 26}, "structure": {"method": "A learned potential's quench, last relaxed in r²SCAN+rVV10 by our DFT code.", "cubic_cell_side_angstrom": 13.921, "positions_angstrom": {"Ge": [[4.76, 0.41, 13.57], [11.97, 8.97, 9.65], [12.34, 12.02, 12.65], [11.07, 6.43, 3.05], [6.92, 10.8, 1.83], [7.09, 6.83, 0.49], [3.75, 8.11, 1.01], [8.24, 12.0, 3.5], [8.15, 7.63, 11.06], [7.59, 7.75, 7.42], [9.71, 8.86, 2.91], [1.36, 13.82, 0.47], [7.87, 9.95, 10.09], [8.74, 1.87, 4.49], [0.25, 2.07, 13.77], [0.75, 9.14, 13.06], [13.44, 10.55, 7.31], [5.5, 0.28, 4.17], [1.32, 5.66, 4.82], [0.44, 12.81, 7.29], [8.47, 4.8, 6.15], [0.44, 9.3, 9.19], [4.85, 3.12, 11.84], [5.37, 10.24, 12.85], [12.13, 2.39, 1.27], [8.26, 2.29, 10.98], [12.6, 7.66, 13.43], [1.81, 4.12, 10.72], [9.63, 3.2, 7.75], [11.01, 10.29, 11.5], [11.28, 0.11, 1.47], [4.59, 13.38, 1.99], [13.78, 11.91, 0.74], [9.19, 0.2, 2.69], [13.86, 1.35, 11.44], [0.93, 5.07, 8.53]], "S": [[13.04, 6.44, 11.49], [10.56, 10.17, 1.3], [10.21, 4.84, 12.82], [13.17, 2.59, 3.31], [5.91, 11.05, 10.62], [6.55, 2.35, 3.98], [11.46, 13.02, 5.58], [4.01, 4.77, 10.56], [8.84, 1.28, 6.63], [9.42, 10.44, 4.57], [7.8, 9.93, 7.82], [7.65, 3.41, 9.11], [7.39, 0.28, 10.83], [0.96, 10.09, 1.28], [7.32, 11.26, 13.64], [7.04, 3.67, 12.42], [7.78, 0.72, 0.96], [9.45, 6.87, 6.52], [12.81, 6.49, 1.51], [6.87, 12.71, 5.16], [7.37, 8.61, 2.32], [2.34, 13.38, 2.53], [9.4, 11.56, 10.55], [10.62, 13.28, 13.36], [13.61, 13.05, 11.05], [2.86, 13.19, 12.92], [5.03, 6.12, 1.15], [1.73, 1.86, 10.17], [6.26, 7.95, 12.46], [11.24, 10.06, 7.72], [12.33, 2.7, 10.42], [5.98, 7.73, 5.9], [12.61, 12.59, 2.52], [9.72, 3.86, 4.35], [1.16, 12.42, 5.2], [11.15, 13.86, 8.92], [4.0, 0.54, 5.82], [2.36, 7.5, 13.18], [4.76, 11.13, 2.35], [6.99, 6.67, 9.24], [3.05, 2.88, 3.31]], "Sb": [[2.13, 10.72, 10.71], [2.1, 3.76, 6.55], [10.05, 8.62, 13.35], [13.9, 9.77, 4.84], [5.85, 2.04, 7.8], [5.03, 0.83, 10.37], [1.82, 1.01, 4.6], [10.66, 2.52, 12.23], [9.92, 12.42, 7.42], [12.92, 6.97, 5.32], [4.67, 4.68, 7.46], [11.13, 6.47, 9.93], [12.4, 5.23, 7.59], [5.98, 5.41, 4.99], [2.72, 12.66, 8.63], [1.38, 4.44, 13.45], [1.04, 4.17, 2.66], [2.44, 8.78, 5.87], [9.98, 4.26, 1.3], [3.38, 7.05, 3.78], [4.34, 9.13, 9.58], [4.22, 10.71, 7.11], [3.9, 2.94, 0.38], [7.05, 3.09, 1.15], [12.47, 0.81, 7.04], [2.08, 7.44, 8.38]]}}, "density": {"method": "The volume that VASP's r²SCAN+rVV10 gave after the learned potential's quench.", "known_error": "It was about 4% under the measured density in 32 chalcogenide glasses and films.", "g_per_cm3": 4.37}, "thermal_conductivity": {"method": "Calculated by the harmonic theory of Allen and Feldman, in r²SCAN+rVV10 without spin, by our plane-wave PAW DFT code. That relaxed the cell's atoms again at its volume, to 0.003 eV/Å, and found its force constants by perturbation theory, at 300 eV and Γ. They were interpolated to 4×4×4 wavevectors. The long-ranged forces of the Born charges are left out in this cell, where the filled and empty levels at that k-point, which may be a defect's, lie within 0.5 eV, and the levels there are smeared by 0.05 eV. A mode's diffusivity sums its couplings to the others by the heat flux, and we gave that sum's delta function a Gaussian's standard deviation of 0.47 meV, which is four spacings of the lower half of the modes. The modes have Bose–Einstein statistics, and the structure is frozen at every temperature. Anharmonicity, the long free paths of sound waves, any electrons' heat and a film's interfaces are left out.", "known_error": "It usually reads low, and it failed its check on changes. For about 35 chalcogenide glasses and films at room temperature, it gave a median of about 0.75 of the measured value, and 0.6 to 1.15 for eight in ten. Most bulk selenides read about 0.7, as did Ge₂Sb₂Te₅, the best-measured film, while one laboratory's films and two Te-rich glasses mostly read high. It followed the changes among bulk Ge–Ga–Se glasses, but among like tellurides it did worse than assuming none. Other temperatures are unchecked, and many such glasses soften or crystallise below 600 K.", "at_300_k_w_per_m_k": 0.191, "along_x_y_and_z_at_300_k_w_per_m_k": [0.201, 0.185, 0.188], "by_temperature_w_per_m_k": {"100 K": 0.165, "150 K": 0.18, "200 K": 0.186, "250 K": 0.189, "300 K": 0.191, "400 K": 0.194, "500 K": 0.194, "600 K": 0.195}}, "run_times": ["r²SCAN+rVV10 relaxation, perturbation theory and Allen–Feldman sums in our DFT code (103 atoms): 696 s on 16 vCPUs (AMD EPYC)."]}